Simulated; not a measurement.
{"material": "amorphous SiO₂/largely crystalline HfO₂ with an oxide layer of 50% Mg and 50% Sm", "family": "dipole layers between amorphous silica and largely crystalline hafnia", "design": {"dopant": "Mg", "codopant": "Sm", "share": 50}, "added_cations_1e14_per_cm2": {"Mg": 3.63, "Sm": 3.63}, "method": "Learned potentials made this structure. NEP89 quenched the two films, and PET-MAD relaxed them, and then, with every mass set to 25 u, melted the middle of the stack at 5000 K, held it at 3200 K for 4.5 ps, cooled it to 1400 K in 9 ps and then to 100 K, and relaxed it. r²SCAN in our DFT code at 500 eV (PAW, Γ point, dipole correction) then relaxed it for up to 12 steps, towards 0.12 eV/Å. Atoms tagged 0 stayed where the potentials put them, and those tagged 2 moved as one body. The undoped stacks' and crystalline oxides' values were calculated beforehand in our DFT code, with the same PAW files. A threshold shift is the vacuum step of a blank, which is the same stack with a layer of HfO₂, less this stack's. The learned potential is poor for open 4f shells, so it melted Y in place of Sm, and only the DFT relaxation tells the two apart. There Sm is trivalent, with its 4f electrons held in the core, so their levels are left out of the gap.", "check_against_measurements": "This method missed its check: for six elements, differences between mean shifts were 0.32 V off, where 0.25 was allowed and predicting no change gives 0.44. That supports a large change's direction, and not its size. The other quantities are unchecked. No measured shift was compared for Sm.", "limits": "There is no silicon channel, gate metal or fixed charge, and the layer was put at the interface by hand. The potentials have no explicit long-range electrostatics. PET-MAD's energies favour large dipoles more than r²SCAN's do, so it probably exaggerates differences between layers. The slab's free faces can set its gap. The melt's height is fixed by an assumed volume for each oxide, which the added thickness mostly repeats.", "note": "This is one small glass. Its step scatters from glass to glass by 0.6 to 1.2 V, depending on the layer, so only the mean of many is a prediction. A state's shares are as our DFT code divides it among the atoms, and another division would give other shares.", "caution": "Some of these results are doubtful; see the notes after them.", "zero_of_the_shifts": "The blank only adds HfO₂ to HfO₂, which should shift nothing, yet its vacuum step lies 0.26 ± 0.05 V from that of the stack with no layer, for an unknown cause. So the zero of these shifts is unsure by about that much, and those from the blank were mostly more negative than the measured ones.", "threshold_shift_of_all_cells_V": {"mean": -0.436, "standard_error": 0.072, "cells": 128, "mean_from_the_stack_with_no_layer": -0.172}, "r2SCAN": {"vacuum_step_hafnia_less_silica_eV": -1.663, "slab_gap_eV": 3.639, "highest_filled_state_shares": {"O": 0.94, "Si": 0.01, "Hf": 0.01, "Sm": 0.03, "Mg": 0.01}, "lowest_empty_state_shares": {"O": 0.39, "Si": 0.0, "Hf": 0.61, "Sm": 0.0, "Mg": 0.0}, "threshold_shift_V": -0.039, "largest_force_left_eV_per_angstrom": 0.061, "dopants": {"Mg": {"effective_coordination_number": 3.59, "oxygen_bond_angstrom": 1.969, "share_of_its_oxygens_on_Si": 0.77, "share_of_its_oxygens_on_Hf": 0.08}, "Sm": {"effective_coordination_number": 5.31, "oxygen_bond_angstrom": 2.298, "share_of_its_oxygens_on_Si": 0.59, "share_of_its_oxygens_on_Hf": 0.35}}, "Si_O_Si_bridges": 40, "oxygens_on_one_Si": 16, "O_O_bonds": 0}, "structure_from_the_learned_potentials": {"cell_angstrom": [10.5, 10.5, 29.0], "elements": "O O O O O Si Si Si Si O Si Si O O O O O O O O Si Si O O Si Si O O O O Si O O Si Si O O Si O O Si Si Si Si O Si O O O O O O Si Si O O O Si O O O O O Si O O O O O Si O O Hf O Hf Hf Hf Hf O O O O O O O O O O O Hf O O O O O O O O O O O O O O Hf Hf Hf O O O O O Hf Hf Hf O O O O O Hf Hf Hf Hf Hf Hf O Hf O Hf Hf O O O O O Hf Hf O O Hf O O O Sm O Sm Sm O Mg O O O O Mg Sm Mg Mg O O O O", "tags": "011010011110010011100101011000111100001111111011100001110000000000111001221111211121211221222121121212211212212121211212122122221122111121222112111111111111111111", "positions_angstrom": [[1.5, 6.109, 8.774], [8.493, 9.303, 14.545], [7.985, 1.391, 14.909], [9.453, 1.032, 5.447], [0.161, 7.653, 10.342], [4.208, 8.184, 6.452], [9.647, 2.476, 6.242], [8.764, 5.197, 15.079], [0.541, 8.394, 11.714], [4.639, 10.233, 11.395], [7.855, 4.965, 9.61], [3.072, 6.487, 8.641], [7.533, 4.379, 8.144], [8.243, 6.743, 14.528], [8.498, 3.562, 5.829], [2.8, 2.696, 7.766], [2.4, 1.608, 10.19], [0.231, 2.101, 11.492], [6.69, 6.067, 9.975], [9.347, 2.106, 7.805], [7.524, 4.675, 6.557], [9.904, 0.712, 11.381], [7.769, 8.031, 7.886], [5.082, 4.036, 10.469], [6.704, 9.218, 7.916], [0.002, 6.635, 9.099], [4.151, 8.584, 17.477], [3.265, 4.152, 5.682], [8.193, 6.123, 6.173], [9.105, 8.671, 5.646], [1.851, 2.163, 11.691], [5.838, 2.776, 12.501], [9.158, 0.584, 9.957], [6.286, 2.925, 10.972], [9.963, 10.041, 5.959], [0.976, 9.902, 5.439], [5.645, 8.907, 6.731], [2.952, 1.328, 8.631], [2.279, 3.615, 12.278], [0.042, 7.665, 15.47], [4.177, 9.277, 15.914], [5.23, 5.723, 10.629], [9.032, 0.365, 14.32], [9.334, 7.959, 14.402], [9.365, 5.572, 9.572], [2.338, 2.895, 6.21], [6.388, 1.466, 10.3], [3.904, 6.494, 10.052], [7.683, 3.732, 10.657], [3.351, 7.867, 7.805], [0.69, 3.065, 6.078], [9.98, 10.101, 7.581], [4.397, 5.188, 6.32], [5.39, 0.161, 10.086], [6.028, 9.312, 9.392], [4.419, 8.125, 14.778], [5.934, 4.643, 6.117], [2.359, 10.478, 6.054], [3.961, 5.355, 7.889], [3.424, 9.337, 5.632], [2.252, 0.192, 7.686], [2.692, 1.472, 5.46], [4.458, 0.77, 8.895], [8.807, 7.499, 6.779], [10.143, 7.243, 7.642], [4.354, 6.725, 5.705], [8.965, 0.526, 12.652], [0.51, 9.985, 11.38], [5.184, 5.916, 12.221], [9.003, 0.622, 8.362], [7.481, 0.161, 7.933], [5.252, 10.446, 16.209], [3.991, 4.985, 23.132], [5.141, 3.234, 23.557], [8.157, 8.516, 19.388], [5.74, 3.216, 18.102], [10.491, 6.882, 17.474], [0.218, 10.172, 18.139], [10.391, 3.244, 23.561], [1.497, 10.154, 19.846], [6.867, 6.786, 19.928], [1.746, 3.163, 19.7], [2.699, 3.242, 23.508], [9.401, 8.669, 17.709], [5.461, 4.986, 21.743], [9.347, 5.442, 16.602], [9.374, 10.279, 19.64], [5.46, 8.487, 21.74], [10.387, 10.243, 23.556], [5.598, 10.364, 18.232], [7.945, 10.242, 23.506], [7.987, 8.491, 21.549], [5.462, 1.489, 21.738], [7.286, 4.542, 15.043], [2.696, 10.239, 23.503], [9.765, 1.443, 17.738], [1.325, 5.104, 17.813], [2.74, 1.494, 21.548], [1.764, 1.264, 17.813], [2.738, 8.493, 21.544], [9.443, 3.491, 19.053], [5.138, 10.238, 23.553], [5.136, 6.736, 23.555], [4.047, 4.334, 18.379], [5.555, 6.798, 18.116], [1.326, 10.244, 22.03], [2.859, 1.269, 19.494], [7.989, 4.99, 21.551], [10.387, 6.74, 23.557], [2.719, 9.851, 15.449], [7.944, 6.744, 23.506], [4.633, 4.367, 14.317], [6.579, 3.238, 22.031], [8.355, 1.596, 19.347], [1.329, 3.244, 22.032], [6.672, 8.509, 17.999], [9.34, 6.652, 19.167], [7.991, 1.493, 21.55], [6.987, 1.48, 17.924], [7.948, 3.241, 23.508], [2.578, 5.121, 19.437], [3.988, 8.487, 23.129], [9.239, 8.491, 23.134], [8.172, 5.022, 19.462], [6.575, 6.738, 22.032], [9.242, 4.99, 23.135], [2.694, 6.743, 23.499], [3.994, 1.488, 23.132], [1.524, 6.808, 19.939], [0.617, 2.986, 17.663], [6.577, 10.239, 22.031], [0.21, 8.493, 21.744], [4.63, 1.717, 18.854], [6.957, 3.22, 19.93], [3.993, 6.743, 19.376], [4.948, 6.106, 16.408], [9.242, 1.493, 23.135], [2.806, 8.407, 19.294], [0.212, 1.496, 21.744], [2.74, 4.988, 21.546], [1.324, 6.742, 22.028], [6.878, 10.248, 19.89], [4.025, 10.017, 19.561], [0.21, 4.992, 21.742], [5.775, 6.221, 14.368], [1.508, 3.022, 15.787], [2.122, 7.788, 14.452], [3.442, 4.472, 16.076], [10.104, 7.906, 12.943], [1.16, 4.254, 14.001], [9.826, 4.578, 14.106], [2.062, 8.252, 12.27], [1.44, 8.423, 17.795], [0.021, 0.373, 14.913], [1.787, 1.044, 14.89], [6.315, 2.635, 14.635], [2.89, 10.024, 11.911], [4.219, 4.06, 12.497], [2.192, 5.739, 14.755], [6.77, 5.05, 18.045], [5.026, 2.846, 16.357], [2.297, 1.108, 12.866]]}, "structure_after_r2SCAN": {"cell_angstrom": [10.5, 10.5, 29.0], "elements": "O O O O O Si Si Si Si O Si Si O O O O O O O O Si Si O O Si Si O O O O Si O O Si Si O O Si O O Si Si Si Si O Si O O O O O O Si Si O O O Si O O O O O Si O O O O O Si O O Hf O Hf Hf Hf Hf O O O O O O O O O O O Hf O O O O O O O O O O O O O O Hf Hf Hf O O O O O Hf Hf Hf O O O O O Hf Hf Hf Hf Hf Hf O Hf O Hf Hf O O O O O Hf Hf O O Hf O O O Sm O Sm Sm O Mg O O O O Mg Sm Mg Mg O O O O", "tags": "011010011110010011100101011000111100001111111011100001110000000000111001221111211121211221222121121212211212212121211212122122221122111121222112111111111111111111", "positions_angstrom": [[1.5, 6.109, 8.774], [8.445, 9.089, 14.43], [8.106, 1.195, 14.968], [9.453, 1.032, 5.447], [0.126, 7.674, 10.3], [4.208, 8.184, 6.452], [9.647, 2.476, 6.242], [8.781, 4.948, 14.928], [0.581, 8.383, 11.654], [4.741, 10.328, 11.415], [7.867, 4.982, 9.597], [3.072, 6.487, 8.641], [7.533, 4.379, 8.144], [8.296, 6.513, 14.383], [8.498, 3.562, 5.829], [2.8, 2.696, 7.766], [2.355, 1.545, 10.166], [0.198, 2.046, 11.541], [6.699, 6.089, 9.935], [9.347, 2.106, 7.805], [7.524, 4.675, 6.557], [9.864, 0.668, 11.386], [7.769, 8.031, 7.886], [5.107, 4.02, 10.302], [6.704, 9.218, 7.916], [0.003, 6.632, 9.084], [4.156, 8.444, 17.372], [3.265, 4.152, 5.682], [8.193, 6.123, 6.173], [9.105, 8.671, 5.646], [1.825, 2.096, 11.654], [5.793, 2.724, 12.342], [9.147, 0.576, 9.952], [6.297, 2.93, 10.846], [9.963, 10.041, 5.959], [0.976, 9.902, 5.439], [5.645, 8.907, 6.731], [2.952, 1.328, 8.631], [2.263, 3.563, 12.167], [-0.014, 7.468, 15.433], [4.195, 9.14, 15.815], [5.232, 5.692, 10.544], [9.041, 0.142, 14.264], [9.337, 7.771, 14.322], [9.382, 5.562, 9.564], [2.338, 2.895, 6.21], [6.46, 1.483, 10.164], [3.906, 6.505, 10.036], [7.7, 3.759, 10.653], [3.351, 7.867, 7.805], [0.69, 3.065, 6.078], [9.98, 10.101, 7.581], [4.397, 5.188, 6.32], [5.44, 0.187, 10.056], [6.026, 9.305, 9.388], [4.416, 7.999, 14.676], [5.934, 4.643, 6.117], [2.359, 10.478, 6.054], [3.961, 5.355, 7.889], [3.424, 9.337, 5.632], [2.252, 0.192, 7.686], [2.692, 1.472, 5.46], [4.458, 0.77, 8.895], [8.807, 7.499, 6.779], [10.143, 7.243, 7.642], [4.354, 6.725, 5.705], [8.884, 0.416, 12.616], [0.482, 9.97, 11.386], [5.153, 5.811, 12.133], [9.003, 0.622, 8.362], [7.481, 0.161, 7.933], [5.325, 10.26, 16.101], [4.044, 4.728, 23.021], [5.194, 2.978, 23.445], [8.185, 8.261, 19.274], [5.758, 2.972, 17.992], [10.517, 6.604, 17.369], [0.23, 9.914, 18.024], [10.444, 2.987, 23.449], [1.522, 9.903, 19.724], [6.902, 6.524, 19.83], [1.774, 2.918, 19.612], [2.752, 2.985, 23.396], [9.416, 8.409, 17.625], [5.515, 4.729, 21.632], [9.411, 5.164, 16.443], [9.403, 10.02, 19.537], [5.514, 8.23, 21.629], [10.441, 9.986, 23.444], [5.608, 10.123, 18.139], [7.999, 9.985, 23.395], [8.041, 8.234, 21.438], [5.515, 1.232, 21.626], [7.307, 4.3, 14.952], [2.749, 9.982, 23.392], [9.766, 1.175, 17.629], [1.357, 4.851, 17.708], [2.793, 1.237, 21.437], [1.763, 1.037, 17.702], [2.792, 8.236, 21.432], [9.458, 3.236, 18.935], [5.191, 9.981, 23.442], [5.189, 6.479, 23.444], [4.113, 4.122, 18.343], [5.579, 6.538, 18.044], [1.38, 9.987, 21.919], [2.869, 1.026, 19.379], [8.042, 4.733, 21.44], [10.44, 6.483, 23.445], [2.757, 9.768, 15.378], [7.998, 6.487, 23.395], [4.626, 4.2, 14.214], [6.633, 2.981, 21.92], [8.369, 1.329, 19.229], [1.383, 2.987, 21.921], [6.685, 8.253, 17.908], [9.356, 6.378, 19.042], [8.044, 1.236, 21.438], [7.0, 1.233, 17.821], [8.001, 2.984, 23.396], [2.597, 4.879, 19.342], [4.042, 8.23, 23.018], [9.292, 8.234, 23.023], [8.188, 4.761, 19.351], [6.629, 6.481, 21.92], [9.295, 4.733, 23.024], [2.748, 6.486, 23.388], [4.047, 1.231, 23.02], [1.545, 6.567, 19.827], [0.593, 2.737, 17.555], [6.63, 9.982, 21.919], [0.264, 8.236, 21.633], [4.632, 1.475, 18.728], [6.986, 2.97, 19.819], [4.002, 6.524, 19.267], [4.928, 5.944, 16.339], [9.296, 1.236, 23.024], [2.825, 8.18, 19.171], [0.265, 1.24, 21.633], [2.793, 4.731, 21.435], [1.378, 6.485, 21.916], [6.914, 10.005, 19.776], [4.046, 9.784, 19.484], [0.264, 4.735, 21.631], [5.821, 6.094, 14.279], [1.412, 2.796, 15.667], [2.053, 7.691, 14.342], [3.389, 4.27, 15.994], [10.242, 7.81, 12.932], [1.128, 4.102, 13.847], [9.792, 4.354, 13.888], [2.13, 8.246, 12.112], [1.461, 8.161, 17.663], [0.066, 0.024, 14.752], [1.751, 0.896, 14.822], [6.308, 2.324, 14.498], [2.996, 10.005, 11.897], [4.191, 3.992, 12.391], [2.138, 5.576, 14.62], [6.8, 4.808, 17.924], [5.02, 2.634, 16.263], [2.313, 1.069, 12.833]]}, "notes_on_the_results": {"known_limit": "Where our DFT code holds a lanthanide's 4f shell in the core, it uses pslibrary's PAW files with an added f projector. That projector was set by agreement with VASP, so a repeat in VASP isn't wholly independent. "}, "run_times": ["melt and quench of 2 cells with the learned potential PET-MAD, 64 runs (162 atoms): 2,073 to 5,385 s each on 4 vCPUs (AMD EPYC, Intel Xeon).", "r²SCAN relaxation in our DFT code, 128 runs (162 atoms): 126 to 837 s each on 16 vCPUs (AMD EPYC, Intel Xeon).", "HSE06 single point in our DFT code, 4 runs (162 atoms): 454 to 574 s each on 16 vCPUs (AMD EPYC)."]}